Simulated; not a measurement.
{"formula": "Cs3Mg2Br5Cl2", "space_group": "I4/mmm", "property": "orbital make-up of the electronic states", "method": {"name": "r²SCAN+rVV10, with Löwdin's projections of the states", "program": "our DFT code", "known_error": "In our tests on 61 crystals, our DFT code and VASP agreed within 0.05 eV on a centre and 1 point on a share nine times in ten, but another choice of orbitals often changes a share by 10 to 60% of itself, and typically moves a centre by 0.1 eV, or by 0.3 for an early metal's d and 0.7 for a metal's p."}, "notes": ["Our DFT code projects the states on free atoms' orbitals, made orthogonal by Löwdin's method, and our own script averages over energy, so counts and shares are approximate.", "A shell's centre is the mean energy of the middle 80% of its filled states, over all its element's atoms, and its marks are the means around their 10% and 90% points. Its count includes its share of the bonds, so a formally empty shell has one too.", "Energies are from the valence-band top, and states are counted down to −17 eV. A shell may have gaps between its marks, so its centre is a mean and needn't be a level. Weight in a distant band can pull a mark far out, and the centre too.", "The shares of the highest filled and the lowest empty state are means over any states that are degenerate with them. Those within 0.3 eV can differ, since a flatter band nearby can outweigh that state.", "The empty d shell of Cs isn't projected on, so the other atoms' shares take in part of that weight.", "These states are calculated without spin–orbit coupling, which would split Br 4p and Cs 5p.", "The remaining notes are on the crystal's structure and ground state.", "The gap of a halide in r²SCAN+rVV10 is typically 25 to 35% too narrow, by our tests."], "caution": "Some of these results are doubtful; see the notes after them.", "structure": {"cell": {"a": 5.335, "c": 27.449}, "sites": [["Cs", "2a", 0, 0, 0], ["Cs", "4e", 0, 0, 0.1858], ["Mg", "4e", 0, 0, 0.4001], ["Br", "2b", 0, 0, 0.5], ["Br", "8g", 0, 0.5, 0.0959], ["Cl", "4e", 0, 0, 0.3109]], "relaxed_in": "r²SCAN+rVV10", "starting_structure": "a calculated one from the Alexandria database"}, "values": {"filled_shells": {"Cs 5p": {"electrons_per_atom": 6.0, "centre_eV": -6.55, "lower_mark_eV": -6.8, "upper_mark_eV": -6.2}, "Br 4p": {"electrons_per_atom": 5.8, "centre_eV": -1.28, "lower_mark_eV": -3.0, "upper_mark_eV": -0.3}, "Cl 3p": {"electrons_per_atom": 5.8, "centre_eV": -1.55, "lower_mark_eV": -2.5, "upper_mark_eV": -0.8}}, "shares_within_0.3_eV_of_the_valence_band_top_percent": {"Br 4p": 94, "Cl 3p": 5, "the rest": 1}, "shares_within_0.3_eV_of_the_conduction_band_bottom_percent": {"Cl 3p": 4, "Br 4p": 2, "the rest": 94}, "shares_of_the_highest_filled_state_percent": {"Br 4p": 100}, "shares_of_the_lowest_empty_state_percent": {"Cl 3p": 4, "the rest": 96}}, "ground_state": {"method": "r²SCAN+rVV10", "program": "our DFT code", "energy_above_hull_meV_per_atom": 39, "magnetic_order": "none"}, "notes_on_the_results": {"notes": ["The highest energy at which Cs 5p holds most of the states is −6.18 eV, and the next band begins 1.85 eV above that.", "The rest of the states lies in shells that aren't named, such as most elements' outer s, or in no orbital, as between the atoms. At the conduction-band bottom it is so large that the named shells are a poor description. Most metals' empty p shells aren't projected on, so their neighbours' counts and shares take in part of that weight."]}, "run_times": {"this_property": ["Our DFT code, r²SCAN+rVV10 single point with density of states (12 atoms, 5×5×5 k-mesh, 11×11×11 k-mesh for the density of states): 33 s on 16 vCPUs (Intel Xeon)."]}}